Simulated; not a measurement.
{"formula": "Hf5CuPb3", "space_group": "P6_3/mcm", "property": "vacancy", "of": {"defect": "Cu vacancy", "charge": 0}, "method": {"name": "r²SCAN supercell, relaxed in a fixed cell", "program": "dft", "known_error": "In 25 pure metals the vacancy's energy was 0.3 eV from the measured one on average and up to 1.1 eV off; no alloy or metallic compound was checked, and of magnetic compounds only two oxides, whose O vacancies were 0.3 and 0.9 eV too high."}, "notes": ["It is in a supercell of 54 atoms that repeats every 10.5 Å.", "In the compound the chemical potential of Cu is at most its element's, and wherever it is lower, the vacancy costs less by as much.", "The values leave out spin–orbit coupling."], "structure": {"cell": {"a": 8.662, "c": 5.854}, "sites": [["Hf", "4d", "1/3", "2/3", 0], ["Hf", "6g", 0.2554, 0, 0.25], ["Cu", "2b", 0, 0, 0], ["Pb", "6g", 0.6114, 0, 0.25]], "relaxed_in": "r²SCAN", "starting_structure": "a calculated one from the Materials Project"}, "values": {"formation_energy_with_its_atom_put_in_its_element_eV": 0.7, "the_same_with_no_atom_moved_eV": 0.88, "element_as": "fcc Cu (space group Fm-3m)", "change_of_net_moment_muB": 0.0}, "ground_state": {"method": "r²SCAN", "program": "dft", "energy_above_hull_meV_per_atom": 0, "magnetic_order": "none"}, "notes_on_the_results": {"notes": ["Relaxing moves the nearest atoms: 6 Hf by 0.14 Å inwards; 2 Cu by 0.20 Å outwards.", "A learned potential (PET-OMat) gave DFT its first guess, and found no other low minimum by pushing the atoms around this vacancy."]}, "run_times": {"this_property": ["The learned potential PET-OMat, relaxations of a supercell with a vacancy (53 atoms, 1 defect position): 33 s on 16 vCPUs (AMD EPYC).", "r²SCAN relaxation in a fixed cell, 2 runs (3×3×3 k-mesh): 27 s (54 atoms, 5 steps) and 41 s (53 atoms, 4 steps) on 16 vCPUs (AMD EPYC).", "r²SCAN single point, 5 runs: from 23 s (18 atoms, 384 k-points) to 66 s (53 atoms, 3×3×3 k-mesh, spin-polarised) on 16 vCPUs, summing to 3.8 min.", "r²SCAN single point (18 atoms, 81 k-points): 43 s on 4 vCPUs (Intel Xeon).", "Together these used 90 vCPU-minutes.", "Its runs, timed or not, include those on the perfect crystal, but not any shared ones behind its element's energy."]}}